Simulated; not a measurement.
{"formula": "Rb2U3NbO12", "space_group": "C2/m", "property": "effective masses", "method": {"name": "r²SCAN+U without spin–orbit coupling or phonons, as the bare bands' conductivity masses, averaged over each edge's carriers at 300 K", "program": "The DFT code and BoltzTraP2 26.3.1"}, "notes": ["A carrier's mass is the harmonic mean over directions.", "The distance to the next band is the least at one k-point, among the states within 0.1 eV of the edge.", "The moments are held in their order, which a real crystal may have lost at 300 K. Another order, even of nearly the same energy, can halve or double a heavy mass.", "Values are capped at 50 mₑ. A heavier mass is only rough, and the interpolation's noise can make it far too light.", "These masses can depend strongly on the U, and with the same U two codes differed by a quarter in one of our tests. Real carriers in such a crystal may hop as small polarons, which are left out.", "In reality an actinide's 5f bands are much changed by spin–orbit coupling and by correlation, which are left out, so the figures for any edge that is made of them are only a rough guide.", "The remaining notes are on the crystal's structure and ground state.", "The ground state's moments on uranium are the spins alone, without the orbital moments that spin–orbit coupling brings. The real moments on uranium, and their order, may be quite different, or they may vanish.", "In our tests on UO₂, CeO₂ and CeF₃, the gap in r²SCAN+U was about 1 to 3 eV too narrow (against the measured gaps in Chen and Kaltsoyannis, J. Phys. Chem. C 126, 11426, 2022; Lukens et al., Chemical Science, 2023; and Itoh et al., Journal of Luminescence, 2009).", "With spin–orbit coupling a gap in r²SCAN+U is usually too narrow, so it needn't be nearer the real one than the gap without.", "r²SCAN+U can choose the wrong magnetic order, or give one to a crystal that really has none.", "With a U, an order of the f orbitals can distort a crystal far more than it really does."], "caution": "Some of these results are doubtful; see the notes after them.", "values": {"electron_mass_mₑ": 31, "electron_masses_by_direction_mₑ": {"along b": 11, "at 15° from the normal to the bc plane": "over 50", "at 15° from c": "over 50"}, "electron_density_of_states_mass_mₑ": 21, "effective_density_of_conduction_states_at_300_K_per_cm3": 2.5e+21, "distance_to_the_next_conduction_band_of_its_spin_eV": 0.0, "hole_mass_mₑ": "over 50", "hole_masses_by_direction_mₑ": {"at 21° from the normal to the ab plane": "over 50", "along b": "over 50", "along [10−1]": "over 50"}, "hole_density_of_states_mass_mₑ": 21, "effective_density_of_valence_states_at_300_K_per_cm3": 2.4e+21, "distance_to_the_next_valence_band_of_its_spin_eV": 0.98}, "structure": {"cell": {"a": 13.18, "b": 7.933, "c": 7.621, "beta": 123.56}, "sites": [["Rb", "4i", 0.3425, 0, 0.0615], ["U", "2a", 0, 0, 0], ["U", "4f", 0.25, 0.25, 0.5], ["Nb", "2c", 0, 0, 0.5], ["O", "4i", 0.0634, 0, 0.8032], ["O", "4i", 0.3164, 0, 0.5632], ["O", "8j", 0.1209, 0.1776, 0.5583], ["O", "8j", 0.1335, 0.1966, 0.1846]], "relaxed_in": "r²SCAN+U (U = 1 eV on uranium)", "starting_structure": "a calculated one from the Alexandria database"}, "ground_state": {"method": "r²SCAN+U", "program": "dft", "energy_above_hull_meV_per_atom": 44, "magnetic_order": "antiferromagnetic", "kind_of_order_is_decided_in_this_method": false}, "notes_on_the_results": {"notes": ["Electrons: 10.6 mₑ along b, 1500 at 15° from the normal to the bc plane and 1800 at 15° from c, with a harmonic mean of 31.4. Their density-of-states mass, with all bands and valleys, is 21.3 mₑ. At the edge's own wavevector, the next band of its spin lies 0.02 eV higher. Among the states within 0.1 eV of the edge, that vertical distance falls to zero.", "Holes: 580 mₑ at 21° from the normal to the ab plane, 1700 along b and over 100000 along [10−1], with a harmonic mean of 1300. Their density-of-states mass, with all bands and valleys, is 21.0 mₑ. At the edge's own wavevector, the next band of its spin lies 1.04 eV lower. Among the states within 0.1 eV of the edge, that vertical distance falls to about 0.98 eV.", "The gap of these bands, 1.44 eV, is well under HSE06's, 2.84, so their edges may be other states than the real ones, or have other shapes.", "The magnetic cell is twice as large as the crystal's primitive cell. That folds the bands, so the next band can be the same one, brought from another wavevector.", "The interpolation failed our checks on a uniform k-mesh of 84 points, so these masses are from one of 240, with any finer points near the band edges.", "The remaining notes are on the crystal's structure and ground state.", "The crystal's relaxation began in space group R-3m with 18 atoms in the primitive cell, and didn't keep that symmetry.", "The magnetic order is undecided, since the lowest states are too close to rank with confidence. The spins lie 7.6 Å or more apart and hardly couple, so they would be paramagnetic at all but the lowest temperatures.", "The ground state's band edges weren't searched for again with spin–orbit coupling, so its gap with that may be too wide."], "on_the_method": {"known_error": "We have no test on magnets or on bands as narrow as its electrons' and holes', whose masses depend strongly on the functional and the U, and whose real carriers often hop as small polarons."}}, "run_times": {"this_property": ["r²SCAN+U single point with band energies, 12 runs (36 atoms, 64 k-points, spin-polarised): from 31 s (bands at 2 k-points) to 13 min (bands at 320 k-points) on 16 vCPUs, summing to 54 min.", "BoltzTraP2, band interpolation and Boltzmann transport, 2 runs (36 atoms, 22 bands): 5 s (89 irreducible k-points) and 8 s (556 irreducible k-points) on 4 vCPUs (Intel Xeon).", "Together these used 14 vCPU-hours."]}}